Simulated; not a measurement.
{"formula": "Sc3.875Al0.125C3", "space_group": "I-43d", "property": "random alloy", "of": {"alloy": "(Sc1-xAlx)4C3", "x": 0.031}, "method": {"name": "r²SCAN on a special quasirandom cell of 112 atoms, at 0 K and without the entropy of mixing; the gap is HSE06's without spin–orbit coupling, self-consistent on one k-point, plus what a dense mesh adds in the end members, and with degenerate band edges averaged", "program": "The DFT code, and icet 4.0 for the arrangement", "known_error": "In our tests on 150 semiconductors to which it gave 1 to 4 eV, HSE06 missed the measured gap by 0.3 eV on average, and was up to about 1 eV too narrow in ionic ones."}, "notes": ["In our tests two codes' mixing energies differed by up to 1.3 meV per atom, which here would be 0.08 eV in the interaction parameter.", "The cell holds only 2 Al atoms, so it is a rough stand-in for a random alloy, above all for the bowing.", "The distances are means over each shared site's 3 nearest atoms.", "The formation energy is relative to hcp Sc (ferromagnetic in r²SCAN, unlike the real metal; the moments lower that metal by about 40 meV per Sc atom), fcc Al and graphite.", "Coordinates of k are in the reciprocal axes of the conventional cell."], "caution": "Some of these results are doubtful; see the notes after them.", "structure": {"cell": {"a": 7.193}, "sites": [[{"Sc": 0.969, "Al": 0.031}, "16c", 0.048, 0.048, 0.048], ["C", "12a", 0.375, 0, 0.25]], "relaxed_in": "r²SCAN", "starting_structure": "one between the relaxed Sc4C3 and Al4C3, both begun in the structure of Sc4C3, which is a calculated one from the Materials Project"}, "values": {"band_gap_eV": 1.08, "band_gap_with_spin_orbit_eV": 1.08, "gap_type": null, "valence_top_at": "Γ", "conduction_bottom_at": "near k = (0.92, 0.08, 0.08)", "least_direct_gap_eV": 1.1, "bowing_at_this_x_eV": 9.26, "end_members_gaps_in_this_structure_eV": {"Sc4C3": 1.01, "Al4C3": 1.81}, "mixing_energy_meV_per_atom": -8.0, "interaction_parameter_eV_per_shared_site": -0.461, "formation_energy_eV_per_atom": -0.62, "density_g_per_cm3": 3.81, "volume_Å3_per_atom": 13.29, "volume_above_vegards_law_percent": 0.5, "mean_nearest_neighbour_distances_Å": {"Sc–C": 2.25, "Al–C": 2.02}}, "ground_state": {"method": "r²SCAN", "program": "dft", "energy_above_hull_meV_per_atom": 18}, "notes_on_the_results": {"notes": ["The direct and indirect gaps are too close to tell which is the smaller.", "The bowing is of the gap from Γ to near k = (0.92, 0.08, 0.08), which is 1.29 eV in Sc4C3 and 3.33 in Al4C3.", "By a learned potential, Al4C3 would distort in this structure and gain 215 meV per atom. Its energy and volume leave that out, while the alloy's cell was free to distort, so the mixing energy may be too low, and the departure from Vegard's law may be the distortion's.", "Among measured and predicted phases the hull is of Sc4C3 (I-43d) and Sc2Al2C3 (R-3m), and lies 26 meV per atom below the end members in this structure, from which the mixing energy is taken.", "The structure is the supercell's average, in Sc4C3's symmetry, and the atoms lie up to 0.39 Å from its sites. A learned potential took the relaxation's first steps, and DFT finished it."]}, "run_times": {"this_property": ["r²SCAN single point, 2 runs (14 atoms): 6 s (6×6×6 k-mesh) and 17 s (4×4×4 k-mesh, spin-polarised) on 4 vCPUs (AMD EPYC).", "r²SCAN relaxation (14 atoms, 5×5×5 k-mesh, 5 steps): 16 s on 4 vCPUs (AMD EPYC).", "r²SCAN single point with band energies, 3 runs (14 atoms, 5×5×5 k-mesh): from 4 s (bands at 2 k-points) to 20 s (bands at 47 k-points) on 4 vCPUs (AMD EPYC), summing to 33 s.", "The learned potential PET-MAD, first guess at the structure, which DFT may not use (14 atoms): 14 s on 4 vCPUs (AMD EPYC).", "r²SCAN single point, 5 runs (14 atoms): from 7 s (4×4×4 k-mesh, spin-polarised) to 11 s (4×4×4 k-mesh) on 4 vCPUs (Intel Xeon), summing to 42 s.", "r²SCAN relaxation, 3 runs (14 atoms, 4×4×4 k-mesh): from 6 s (2 steps) to 13 s (8 steps) on 4 vCPUs (Intel Xeon), summing to 30 s.", "r²SCAN relaxation (112 atoms, 2×2×2 k-mesh, 4 steps): 89 s on 16 vCPUs (Intel Xeon).", "r²SCAN single point with band energies, 5 runs (14 atoms): from 5 s (2×2×2 k-mesh, bands at 5 k-points) to 10 s (4×4×4 k-mesh, bands at 19 k-points) on 4 vCPUs (Intel Xeon), summing to 38 s.", "r²SCAN single point with band energies (112 atoms, 1 k-point, bands at 13 k-points): 67 s on 16 vCPUs (Intel Xeon).", "The learned potential PET-MAD, relaxations of the shaken end members, with the choice of their supercell (112 atoms): 5.9 min on 4 vCPUs (AMD EPYC).", "HSE06 single point with band energies, 4 runs (14 atoms, bands at 5 k-points): from 7 s (2×2×2 k-mesh) to 48 s (5×5×5 k-mesh) on 16 vCPUs, summing to 87 s.", "icet and the learned potential PET-MAD, search for a special quasirandom structure, and its relaxation to start DFT from (112 atoms): 77 s on 4 vCPUs (AMD EPYC).", "r²SCAN+SOC single point with band energies, 2 runs (14 atoms, 2×2×2 k-mesh, bands at 5 k-points): 9 to 21 s each on 4 vCPUs (Intel Xeon).", "HSE06 single point with unfolded bands (112 atoms, 1 k-point, bands at 2 k-points): 56 min on 16 vCPUs (Intel Xeon).", "Together these used 17 vCPU-hours.", "Its runs, timed or not, include those on its pure end members."]}}